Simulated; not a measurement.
{"formula": "Ca4PdAu3", "space_group": "I4/mmm", "property": "electric field gradients and quadrupole couplings", "method": {"name": "r²SCAN", "program": "our DFT code", "known_error": "These runs use's own PAW data, which differ from the ground state's."}, "notes": ["The gradients are for atoms at rest. Vzz is the tensor's principal value of largest size. A coupling is the size of eQVzz/h, for the isotope's tabulated quadrupole moment Q (Stone, IAEA, INDC(NDS)-0833, 2021). A site's number counts its element's sites in the structure's order.", "Spin–orbit coupling is left out, which can move the gradients at and beside Au. In our tests it moved some heavy elements' by next to nothing, and Bi's in Bi₂Se₃ by over half."], "caution": "Some of these results are doubtful; see the notes after them.", "structure": {"cell": {"a": 5.063, "c": 14.351}, "sites": [["Ca", "8g", 0, 0.5, 0.1241], ["Pd", "2a", 0, 0, 0], ["Au", "2b", 0, 0, 0.5], ["Au", "4e", 0, 0, 0.2474]], "relaxed_in": "r²SCAN", "starting_structure": "a calculated one from the Alexandria database"}, "values": {"sites": {"Ca": {"Vzz_1e21_V_per_m2": -0.31, "asymmetry": 0.96, "isotope": "43Ca", "quadrupole_coupling_size_MHz": 0.307, "highest_NQR_line_MHz": 0.059}, "Pd": {"Vzz_1e21_V_per_m2": -1.1, "asymmetry": 0.0, "isotope": "105Pd", "quadrupole_coupling_size_MHz": 17.5, "highest_NQR_line_MHz": 5.25}, "Au1": {"Vzz_1e21_V_per_m2": 0.84, "asymmetry": 0.0, "Vzz_axis": "along c", "isotope": "197Au", "quadrupole_coupling_size_MHz": 11.1, "highest_NQR_line_MHz": 5.56}, "Au2": {"Vzz_1e21_V_per_m2": 0.51, "asymmetry": 0.0, "Vzz_axis": "along c", "isotope": "197Au", "quadrupole_coupling_size_MHz": 6.69, "highest_NQR_line_MHz": 3.34}}}, "ground_state": {"method": "r²SCAN", "program": "our DFT code", "energy_above_hull_meV_per_atom": 37, "magnetic_order": "none"}, "notes_on_the_results": {"notes": ["At Au1, a coarser mesh of k-points changes the gradient by 8%.", "At Au2, a coarser mesh of k-points changes the gradient by 20%.", "By Löwdin's projections in our DFT code, Au1's d orbitals hold 9.70 electrons, and dxy + dx²−y² − (dxz + dyz)/2 − dz² is 0.00, with z along the axis of Vzz; Au2's d orbitals hold 9.70 electrons, and dxy + dx²−y² − (dxz + dyz)/2 − dz² is 0.00, with z along the axis of Vzz. These counts move charge from anions to cations, so they compare only between sites with like neighbours, and to about 0.03 electron. A positive imbalance makes Vzz more positive, but uneven p orbitals, which aren't counted, often outweigh it.", "The gradient at Pd is what is left of large parts that cancel. In our repeats of gradients over 0.3 × 10²¹ V/m² that passed our other checks, our DFT code's and VASP's sizes differed by over a quarter at 3 of 36 sites of Pd.", "The gradient at Au1 and Au2 is less sure than the known error says. Those of linear gold(I) were 11 to 38% too small, and those of square-planar gold(III) up to 1.9 mm/s off, most of all where the measured one is near zero.", "At Ca and Pd, a coarser mesh of k-points may change the gradient by up to a quarter, or by 0.04 × 10²¹ V/m² where it is small.", "Where the asymmetry is near 1, Vzz's sign and axis say little.", "The remaining notes are on the crystal's structure and ground state.", "Another structure of this formula, one from OQMD in space group Pmm2, lies 35 meV per atom below the crystal."]}, "run_times": {"this_property": ["Our DFT code, r²SCAN single point with electric field gradients (8 atoms, 2,048 k-points): 2.0 min on 4 vCPUs (Intel Xeon).", "Our DFT code, r²SCAN single point with electric field gradients on a coarser k-mesh as a check (8 atoms, 972 k-points): 36 s on 4 vCPUs (Intel Xeon).", "Our DFT code, r²SCAN single point (8 atoms, 512 k-points): 18 s on 4 vCPUs (AMD EPYC).", "Together these used 12 vCPU-minutes."]}}